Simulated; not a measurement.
{"formula": "GeN2", "space_group": "Pa-3", "property": "point defect", "of": {"defect": "C on N's site"}, "method": {"name": "r²SCAN supercell at one k-point, searched from several starting structures in PBEsol, corrected for its size, and set against HSE06's band edges", "program": "VASP 6.6.1, with our DFT code for the band edges and the permittivity, and pydefect 0.10.1 for the correction", "known_error": "Twenty-four acceptors' levels were 0.26 eV from measured ones on average, and mostly too deep; formation energies were 0.5 eV off for Schottky and Frenkel pairs, nearly all in halides, and a like calculation of neutral oxygen vacancies was 0.8 eV off."}, "notes": ["The remaining notes are on the crystal's structure and ground state.", "The gap in r²SCAN is typically 20 to 30% too narrow, by our tests."], "caution": "Some of these results are doubtful; see the notes after them.", "structure": {"cell": {"a": 4.678}, "sites": [["Ge", "4a", 0, 0, 0], ["N", "8c", 0.4103, 0.4103, 0.4103]], "relaxed_in": "r²SCAN", "starting_structure": "a calculated one from the Open Quantum Materials Database"}, "values": {"host_band_gap_eV": 3.86, "stable_charges": [0, -1], "further_charges_may_be_stable": true, "transition_levels": [{"charges": "0/-1", "above_valence_band_eV": null, "below_conduction_band_eV": null}], "formation_energy_with_fermi_level_at_valence_band_top_eV": {"0": null, "-1": 2.38}, "formation_energy_with_fermi_level_in_mid_gap_eV": 0.45, "growth_for_these_energies": {"chemical_potentials_from_elements_at_0_K_eV": {"C": 0.0, "N": 0.0}, "in_equilibrium_with": ["the phases into which the crystal would decompose, in its place", "elemental C"]}}, "ground_state": {"method": "r²SCAN", "program": "our DFT code", "energy_above_hull_meV_per_atom": 325, "magnetic_order": "none"}, "notes_on_the_results": {"notes": ["Charges from +3 to −1 were calculated, in a supercell of 108 atoms whose images lie 10.5 Å apart. There, at one mean-value k-point, away from Γ, VASP relaxed 14 defect structures with PBEsol, and then, with r²SCAN, the best at each charge that the defect held. A relaxation stops, often at its first step in the second functional, once it is predicted to gain under 4 meV more in the first or 8 meV in the second, and that gain is counted. One that runs out of steps may have up to 50 meV left. The size correction (after Kumagai and Oba) uses a static permittivity of 14.8.", "Aligned by the mean electrostatic potential, HSE06's valence-band top lies 0.52 eV below r²SCAN's, and its conduction-band bottom 0.35 eV above r²SCAN's, whose gap is 2.99 eV with the supercell's settings. Unless it is said below, a deep level stays put while those edges move, so its depth changes by that edge's shift.", "The level (0/−1) isn't settled: at a charge of 0, the search for a trapped hole found only one that is spread over many atoms, whose depth this method can't give. It isn't known whether the defect can turn positive.", "At a charge of −1, it has 1 N at 1.47 Å, where N had 1 N at 1.45 Å.", "By these energies the crystal can't form from N₂ at 1000 K and 1 bar (−1.03 eV for N), so, of the growths that its competing phases allow, the one that needs the least of that gas is taken, whether or not it is the best. These energies put the crystal 322 meV per atom above its competing phases of other formulas, so it is taken as level with them, which narrows the chemical potentials' range or fixes them.", "These further numbers aren't settled. A state at a charge of 0 isn't counted, since a carrier might trap itself more deeply. If it is counted, then by r²SCAN's own states, at +3, +2, +1, 0 and −1, (0/−1) lies 0.02 eV above the valence-band top. A carrier in a wide orbital is counted from its band edge there, and moves with it from r²SCAN to HSE06. The energy of so spread a hole depends on the cell. At its one k-point, the perfect crystal's highest filled level lies 0.29 eV below the valence-band top.", "These numbers aren't settled, and are only for information. With the Fermi level at the valence-band top, the formation energy came out at 2.33 eV or less at a charge of 0. A bound isn't a run's energy, but that of the next charge with a weakly bound carrier added.", "With the Fermi level at the valence-band top, the formation energy is 3.55 eV at a charge of +3, 2.95 eV at +2 and 2.53 eV at +1. By these runs those charges are never stable, and in a larger cell the defect may not keep them.", "With the Fermi level less than 1.48 eV below the conduction-band bottom its energy is below zero, so it would form until it had pushed the Fermi level back. No growth is in equilibrium with so unstable a crystal. Its own atoms' chemical potentials are on average 0.32 eV higher than those that are used, and one element's may be many times that, which would shift the formation energies, but not the levels.", "Only the nearest neighbours are listed, so longer bonds may be left out. HSE06 often makes so wide a gap too narrow, by a few tenths of an eV or, in the widest, by over 2 eV, so levels may lie further from one edge or both than is given, and one just inside the true gap may be missed. The edges' error also passes into the formation energies of charged states, and of those with a shallow or localised carrier."]}, "run_times": {"this_property": ["Our DFT code, r²SCAN single point (12 atoms, 5×5×5 k-mesh): 8 s on 4 vCPUs (Intel Xeon).", "Our DFT code, HSE06 single point with band energies, 2 runs (12 atoms, 5×5×5 k-mesh): 10 s (bands at 1 k-point) and 20 s (bands at 2 k-points) on 16 vCPUs (Intel Xeon).", "Our DFT code, r²SCAN single point with band energies (12 atoms, 250 k-points, bands at 4 k-points): 6 s on 4 vCPUs (Intel Xeon 6975P-C).", "Our DFT code, r²SCAN DFPT Γ-point phonons, permittivity and Born charges with their ground state (12 atoms, 5×5×5 k-mesh, further k-points of its own for the field's response): 16 s on 16 vCPUs (AMD EPYC).", "pydefect, finite-size charge corrections, 16 runs: 2 to 3 s each on 4 vCPUs, summing to 35 s.", "Its runs, timed or not, include those on the perfect crystal, and any on an element, but not those behind its hull of competing phases."]}}